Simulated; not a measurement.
{"formula": "K2EuGeSe5", "space_group": "P2_1/c", "property": "Mössbauer parameters", "of": {"nucleus": "151Eu"}, "method": {"name": "r²SCAN+rVV10", "program": "dft", "known_error": "In our tests its isomer shifts missed 26 measured ones by 1.3 mm/s on average, of a range of 14."}, "notes": ["The parameters are for atoms at rest. Velocities are for the γ ray of 21.54 keV. The coupling is eQVzz, for the ground level's tabulated quadrupole moment Q of +903 mb (Stone, IAEA, INDC(NDS)-0833, 2021).", "The isomer shift is against EuF₃, from the density at the nucleus by a straight line that is fitted to the measured shifts of 26 sites. It spreads the shifts of Eu(II) about half as widely again as they are measured. For Eu(III) it has held only in oxides and a fluoride. Beside Cl and Br, r²SCAN left that ion partly divalent, and its shift 4 mm/s too low. We haven't compared this nucleus's calculated couplings with measured ones.", "Spin–orbit coupling is left out, which can move the gradients at and beside Eu. In our tests it moved some heavy elements' by next to nothing, and Bi's in Bi₂Se₃ by over half.", "The gradients are those of the magnetic state, whose order, uneven filling of the orbitals or slight distortion can give a site a gradient or an asymmetry that the structure's symmetry forbids.", "The remaining notes are on the crystal's structure and ground state.", "r²SCAN can make the volume of a compound of divalent Eu 5% too small.", "r²SCAN puts europium's filled 4f states too high, so the real gap may be much wider than r²SCAN's.", "r²SCAN+rVV10 can choose the wrong magnetic order, or give one to a crystal that really has none."], "caution": "The crystal's structure or ground state is in some doubt; see the notes after the results.", "structure": {"cell": {"a": 11.747, "b": 9.885, "c": 8.801, "beta": 90.51}, "sites": [["K", "4e", 0.0417, 0.2042, 0.0223], ["K", "4e", 0.1985, 0.5496, 0.8705], ["Eu", "4e", 0.4844, 0.2283, 0.1029], ["Ge", "4e", 0.2525, 0.0175, 0.7985], ["Se", "4e", 0.0687, 0.5123, 0.1979], ["Se", "4e", 0.2531, 0.6425, 0.5037], ["Se", "4e", 0.2894, 0.2425, 0.8662], ["Se", "4e", 0.4066, 0.537, 0.1355], ["Se", "4e", 0.4181, 0.5649, 0.67]], "relaxed_in": "r²SCAN+rVV10", "starting_structure": "a measured one from the Crystallography Open Database"}, "values": {"sites": {"Eu": {"isomer_shift_mm_per_s": -12.1, "quadrupole_coupling_mm_per_s": -9.31, "Vzz_1e21_V_per_m2": -7.41, "asymmetry": 0.53, "Vzz_axis": "towards a neighbouring Se"}}}, "ground_state": {"method": "r²SCAN+rVV10", "program": "dft", "energy_above_hull_meV_per_atom": 17, "magnetic_order": "ferromagnetic", "kind_of_order_is_decided_in_this_method": false}, "notes_on_the_results": {"notes": ["No hyperfine field is given, since in our tests at Eu and Gd its contact part was 3 to 8 times the whole measured field.", "The remaining notes are on the crystal's structure and ground state.", "The magnetic order is undecided, since the lowest states are too close to rank with confidence."]}, "run_times": {"this_property": ["r²SCAN+rVV10 single point with electric field gradients (36 atoms, 54 k-points, spin-polarised): 2.7 min on 16 vCPUs (AMD EPYC)."]}}